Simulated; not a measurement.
{"formula": "U4RhGa12", "space_group": "Im-3m", "property": "magnetic ground state among collinear orders", "method": {"name": "r²SCAN", "program": "dft", "known_error": "On compounds of Ce, Yb and the actinides in our tests, it told rightly whether a magnet has a net moment or is an antiferromagnet in 29 of 41, and gave moments to 30 of 43 that have no magnetic order."}, "notes": ["The moments are spins alone, and a site's is that within a sphere whose radius is about 0.4 of its atom's shortest bond.", "The values with spin–orbit coupling rest on a further run, with no atom moved and the spins started along c. All the others leave it out.", "A partly filled 5f shell has several states in r²SCAN, and a calculation can end in one that is up to 0.1 eV per atom above the lowest, with another gap and another ranking of the magnetic orders. In our tests, r²SCAN's volumes for metals with moments on uranium ran from 4% too small to 7% too large.", "The moments on uranium are the spins alone, without the orbital moment, which opposes the spin and is usually as large or larger. The real moments on uranium, and their order, may be quite different, and in many such metals they vanish.", "The fillings of the 5f orbitals in these states weren't compared, so some of the difference between them may not be a coupling of the spins.", "DFT can miss strong correlation in the 5f bands of uranium, so the real states at the Fermi level may be quite different.", "r²SCAN can give a metal moments that are too large, or that the real one lacks, and can choose the wrong order."], "caution": "Some of these results are doubtful; see the notes after them.", "structure": {"cell": {"a": 8.593}, "sites": [["U", "8c", 0.25, 0.25, 0.25], ["Rh", "2a", 0, 0, 0], ["Ga", "12d", 0.25, 0, 0.5], ["Ga", "12e", 0.2905, 0, 0]], "relaxed_in": "r²SCAN", "starting_structure": "a calculated one from the Materials Project"}, "values": {"magnetic_order": "antiferromagnetic", "kind_of_order_is_decided_in_this_method": true, "net_moment_μB_per_formula_unit": 0.0, "site_moments_μB": {"U": [2.3, -2.3]}, "with_spin_orbit": {"sizes_of_spin_moments_μB": {"U": 2.15}}, "without_it_on_the_same_k_points": {"sizes_of_spin_moments_μB": {"U": 2.3}}, "list_of_orders": [{"order": "the ground state's order (spins opposed in all of the U–U pairs at 4.31 Å)", "energy_meV_per_magnetic_atom": -73}, {"order": "spins opposed in 2/3 of the U–U pairs at 4.31 Å", "energy_meV_per_magnetic_atom": -51}, {"order": "spins opposed in half of the U–U pairs at 4.31 Å", "energy_meV_per_magnetic_atom": -36}, {"order": "parallel spins", "energy_meV_per_magnetic_atom": 0}]}, "ground_state": {"method": "r²SCAN", "program": "dft", "energy_above_hull_meV_per_atom": 0}, "notes_on_the_results": {"notes": ["By their coarse meshes of k-points, the list's energies can be several meV off.", "Spins are opposed in all of the U–U pairs at 4.30 Å and in none at 6.08 Å. The spins form alternating (111) layers, 2.5 Å apart.", "This is the lowest state found from six collinear starts. The list's distances and energies, per U, are from rougher runs with fewer k-points, on the structure relaxed from parallel spins. With the two compared states relaxed and with the full k-points, this state lies 76 meV per U below parallel spins. The list leaves out further states, from +2.3 up."]}}